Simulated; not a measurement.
{"material": "amorphous Si₆₀Al₃₄Na₆ oxide", "family": "silicate glasses and oxynitrides", "design": {"base": "Si", "second": "Na", "second_percent": 6, "third": "Al", "third_percent": 34, "fourth": null, "fourth_percent": 0, "nitrogen": 0}, "nominal_atomic_percent": {"Al": 12.41, "Na": 2.19, "O": 63.5, "Si": 21.9}, "method": "The learned potential PET-MAD-S 1.6 cooled 6 melts of about 98 atoms (starting temperature 4200 to 4400 K) at 92 to 98 K/ps, with its pressure corrected to DFT's, to 45% of their starting temperature, and then to 300 K in a few ps. r²SCAN+rVV10 then relaxed each glass's atoms and volume at 0 K. Springs kept the hot anions from pairing. So fast a quench leaves more disorder than a real glass has, and the composition may really crystallise or unmix. VASP then calculated the cells in r²SCAN+rVV10 at one k-point, without spin. A cell counts as relaxed if no force is over 0.15 eV/Å. A learned potential proposes how the ions follow a strain or a field, and directions in which it slides are pinned. That can leave one cell's modulus a fifth too high. The moduli are Voigt's averages, an upper bound. Neighbours are counted within 1.32 times the cation's usual distance to its three nearest anions, and their means are over the cations. The mean bond length averages each kind of bond's median. The formation energy is from the elements' crystals and molecules, whose runs had their own cutoff and k-meshes, with no correction. The electrons' responses are plain r²SCAN's. The spectrum is of independent electrons on a finer mesh, with the empty bands raised by HSE06's shift. Tauc's line is fitted where α is 30,000 to 200,000 per cm, and no gap is given where it ends well below the cells' lowest transitions. The index is at 633 nm, from ε∞ in a finite field, with that spectrum's dispersion.", "check_against_measurements": {"summary": "Against measurements on dense films and bulk glasses of oxides and oxynitrides, this method's mean error, and its root-mean-square error in a change, were: density 1% low and 5% (45 cases); Young's modulus 18% low and 21% (29 cases); index 1% high and 3% (34 cases); dielectric constant κ 3% low and 37% (76 cases); Tauc gap 13% low and 23% (31 cases, and 1 with no value). Over amorphous materials of all sorts, they were 1% high and 2% for 50 bond lengths, and 1% high and 13% for 53 coordination numbers. No formation energy or thermal conductivity was compared.", "properties": {"density": {"bar": "met", "least_change_taken_as_resolved": "12%"}, "Young's modulus": {"bar": "missed, with an error in a change of 21% (23% among films), against a bar of 11% and 64% for predicting no change", "least_change_taken_as_resolved": "26%"}, "refractive index": {"bar": "missed, with an error in a change of 4.1% among films, against a bar of 3.5% and 19% for predicting no change", "least_change_taken_as_resolved": "7%"}, "dielectric constant κ": {"bar": "missed, with an error in a change of 37% (45% among films), against a bar of 15% and 90% for predicting no change", "least_change_taken_as_resolved": "57%"}, "Tauc gap": {"bar": "missed, with an error in a change of 23%, against a bar of 9% and 39% for predicting no change", "least_change_taken_as_resolved": "26%"}, "mean bond length": {"bar": "missed, with an error in a change of 2.7% among films, against a bar of 2% and 22% for predicting no change", "least_change_taken_as_resolved": "4%"}, "mean coordination number": {"bar": "missed, with an error in a change of 13% (15% among films), against a bar of 10% and 69% for predicting no change", "least_change_taken_as_resolved": "17%"}}}, "density_g_per_cm3": {"mean": 2.403, "standard_error": 0.05, "cells": 6}, "youngs_modulus_gpa": {"mean": 76.133, "standard_error": 4.397, "cells": 6}, "refractive_index": {"mean": 1.498, "standard_error": 0.013, "cells": 4}, "static_dielectric_constant": {"mean": 4.828, "standard_error": 0.207, "cells": 4}, "tauc_gap_ev": {"mean": 6.575, "standard_error": 0.042, "cells": 4}, "mean_coordination": {"mean": 4.195, "standard_error": 0.028, "cells": 6}, "mean_bond_length_angstrom": {"mean": 1.75, "standard_error": 0.006, "cells": 6}, "formation_energy_ev_per_atom": {"mean": -3.002, "standard_error": 0.003, "cells": 6}, "reuss_lower_bound_on_youngs_modulus_gpa": 66.08, "neighbours": {"Al": {"O": {"number": 4.164, "median_distance_angstrom": 1.766}}, "Na": {"O": {"number": 6.077, "median_distance_angstrom": 2.53}}, "O": {"Al": {"number": 0.813, "median_distance_angstrom": 1.766}, "Na": {"number": 0.211, "median_distance_angstrom": 2.53}, "Si": {"number": 1.388, "median_distance_angstrom": 1.621}}, "Si": {"O": {"number": 4.023, "median_distance_angstrom": 1.621}}}, "spectrum": {"note": "Near and below the gap it includes the defect states that so fast a quench leaves.", "photon_energy_ev": [5.6, 6.1, 6.6, 7.1, 7.6, 8.1, 8.6, 9.1, 9.6], "epsilon_2": [0.001, 0.005, 0.031, 0.069, 0.151, 0.272, 0.475, 0.637, 0.815]}, "notes_on_the_results": {"remarks": ["HSE06's highest filled and lowest empty levels at Γ, which may be a defect's, lie 5.64, 6.03, 5.45, 5.90 eV apart in the cells. It puts the six levels on each side of the gap 1.11 eV further apart, on average, than r²SCAN does.", "Tauc's line is fitted to the cells' mean r²SCAN spectrum of independent electrons, raised by that much, where α is 30,000 to 200,000 cm⁻¹. α first reaches 10,000 cm⁻¹ at 6.85 eV and 100,000 cm⁻¹ at 8.50 eV.", "The cells' own indices are 1.511, 1.469, 1.527, 1.486, and those cells' mean density is 2.359 g/cm³."]}, "run_times": ["melt and quench on the learned potential PET-MAD-S 1.6 (with VASP's single points, to correct its pressure), 6 runs (96 to 103 atoms): 2,847 to 5,364 s each on 4 vCPUs (AMD EPYC, Intel Xeon).", "r²SCAN+rVV10 relaxation in VASP, 6 runs (96 to 103 atoms): 408 to 858 s each on 16 vCPUs (AMD EPYC, Intel Xeon).", "r²SCAN response to a field in VASP, 4 runs (96 to 99 atoms): 804 to 1,658 s each on 16 vCPUs (AMD EPYC, Intel Xeon).", "r²SCAN+rVV10 force constants in VASP, 4 runs (96 to 99 atoms): 653 to 2,491 s each on 16 vCPUs (AMD EPYC, Intel Xeon).", "r²SCAN+rVV10 elastic constants in VASP, 6 runs (96 to 103 atoms): 1,781 to 2,456 s each on 16 vCPUs (AMD EPYC).", "HSE06 levels in VASP, 4 runs (96 to 99 atoms): 117 to 252 s each on 16 vCPUs (AMD EPYC, Intel Xeon).", "r²SCAN optical spectrum in VASP, 4 runs (96 to 99 atoms): 445 to 656 s each on 16 vCPUs (AMD EPYC, Intel Xeon).", "r²SCAN response to a field in VASP (again, by damped steps, as the Born charges had missed their sum rule), 2 runs (96 atoms): 698 to 1,659 s each on 16 vCPUs (Intel Xeon)."]}